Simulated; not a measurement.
{"formula": "Mg2SnSiAs4", "space_group": "I-4", "property": "point defect", "of": {"defect": "Li on Mg's site", "site": ["Mg", "2c", 0, 0.5, 0.25]}, "method": {"name": "r²SCAN+rVV10 supercell at one k-point, searched from several starting structures in PBEsol, corrected for its size, and set against HSE06's band edges", "program": "VASP 6.6.1, with our DFT code for the band edges and the permittivity, and pydefect 0.10.1 for the correction", "known_error": "Twenty-four acceptors' levels were 0.26 eV from measured ones on average, and mostly too deep; formation energies were 0.5 eV off for Schottky and Frenkel pairs, nearly all in halides, and a like calculation of neutral oxygen vacancies was 0.8 eV off."}, "notes": ["Charges from +3 to −1 were calculated, in a supercell of 48 atoms whose images lie 11.0 Å apart. There, at one mean-value k-point, away from Γ, VASP relaxed 16 defect structures with PBEsol, and then, with r²SCAN+rVV10, the best at each charge that the defect held. A relaxation stops, often at its first step in the second functional, once it is predicted to gain under 4 meV more in the first or 8 meV in the second, and that gain is counted. One that runs out of steps may have up to 50 meV left. The size correction (after Kumagai and Oba) uses a static permittivity of 11.3 to 11.8 by axis. Of two sites it is on the one that is lowest at a charge of −1, by 0.05 eV in PBEsol. Its other charges were started only there, and on another site its levels may differ.", "The remaining notes are on the crystal's structure and ground state.", "The gap in r²SCAN+rVV10 is typically 20 to 30% too narrow, by our tests."], "caution": "Some of these results are doubtful; see the notes after them.", "structure": {"cell": {"a": 5.979, "c": 11.294}, "sites": [["Mg", "2a", 0, 0, 0], ["Mg", "2c", 0, 0.5, 0.25], ["Sn", "2b", 0, 0, 0.5], ["Si", "2d", 0, 0.5, 0.75], ["As", "8g", 0.2297, 0.268, 0.8665]], "relaxed_in": "r²SCAN+rVV10", "starting_structure": "a calculated one from the Open Quantum Materials Database"}, "values": {"host_band_gap_eV": 1.89, "stable_charges": [0, -1], "transition_levels": [{"charges": "0/-1", "above_valence_band_eV": 0.1, "below_conduction_band_eV": 1.79, "kind": "probably a shallow acceptor"}], "formation_energy_with_fermi_level_at_valence_band_top_eV": {"0": 1.21, "-1": 1.31}, "formation_energy_with_fermi_level_in_mid_gap_eV": 0.37, "growth_for_these_energies": {"favours_the_defect": "most", "chemical_potentials_from_elements_at_0_K_eV": {"Li": -1.24, "Mg": -1.33}, "in_equilibrium_with": ["solid MgSiAs₂ from the Materials Project", "solid SiAs (structure by analogy)", "solid SiAs₂ from the Materials Project", "solid LiMgAs from the Materials Project"]}, "unpaired_electrons": {"0": 1, "-1": 0}}, "ground_state": {"method": "r²SCAN+rVV10", "program": "our DFT code", "energy_above_hull_meV_per_atom": 3, "magnetic_order": "none"}, "notes_on_the_results": {"notes": ["Aligned by the mean electrostatic potential, HSE06's valence-band top lies 0.19 eV below r²SCAN+rVV10's, and its conduction-band bottom 0.12 eV above r²SCAN+rVV10's, whose gap is 1.58 eV with the supercell's settings. These values leave out spin–orbit coupling, which narrows the ground state's gap by 0.06 eV. Unless it is said below, a deep level stays put while those edges move, so its depth changes by that edge's shift.", "At a charge of 0 the hole has a wide orbital made of the band's own states, so that hole's energy is counted from the valence-band top, and moves with it from r²SCAN to HSE06.", "At a charge of −1, it has 4 As at 2.53 Å, where Mg had 4 As at 2.63 Å. At a charge of 0, with one unpaired electron and 47% of the atoms' spin on three As, it has 4 As at 2.53 to 2.59 Å, where Mg had 4 As at 2.63 Å.", "These energies put the crystal 3 meV per atom above its competing phases of other formulas, which is within the functional's error, so it is taken as level with them, which narrows the chemical potentials' range or fixes them.", "With the Fermi level at the valence-band top, the formation energy is 2.94 eV at a charge of +3 and 1.45 eV at +1. By these runs those charges are never stable, and in a larger cell the defect may not keep them.", "With the Fermi level less than 0.58 eV below the conduction-band bottom its energy is below zero, so it would form until it had pushed the Fermi level back.", "The level (0/−1) is probably shallow, since nearly all of its depth is the correction for the cell's size. Only the nearest neighbours are listed, so longer bonds may be left out."]}, "run_times": {"this_property": ["Our DFT code, r²SCAN single point, 2 runs (8 atoms): 8 s (4×4×4 k-mesh) and 13 s (200 k-points) on 4 vCPUs (AMD EPYC).", "Our DFT code, r²SCAN single point with band energies, 2 runs (8 atoms, 4×4×4 k-mesh): 10 s (bands at 18 k-points) and 19 s (bands at 62 k-points) on 4 vCPUs (AMD EPYC).", "Our DFT code, HSE06 single point with band energies (8 atoms, 4×4×4 k-mesh, bands at 3 k-points): 59 s on 16 vCPUs (AMD EPYC).", "Our DFT code, r²SCAN single point with band energies (8 atoms, 5×5×5 k-mesh, bands at 4 k-points): 9 s on 4 vCPUs (AMD EPYC).", "Our DFT code, r²SCAN DFPT Γ-point phonons, permittivity and Born charges with their ground state (8 atoms, 75 k-points, 7×7×7 k-mesh for the density and further k-points of its own for the field's response): 69 s on 16 vCPUs (AMD EPYC).", "pydefect, finite-size charge corrections, 17 runs: 2 s each on 4 vCPUs (AMD EPYC), summing to 34 s.", "Its runs, timed or not, include those on the perfect crystal, and any on an element, but not those behind its hull of competing phases."]}}